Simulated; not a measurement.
{"formula": "NbMn2", "space_group": "P6_3/mmc", "property": "altermagnetism and spin splitting", "method": {"name": "r²SCAN", "program": "dft", "known_error": "Its classing of a given order agreed with a second analysis for all 137 antiferromagnets in our tests, so it is as sure as the calculated order and structure."}, "notes": ["The remaining notes are on the crystal's structure and ground state.", "A non-collinear magnetic order, of which none was calculated, may be lower.", "r²SCAN can give a metal moments that are too large, or that the real one lacks, and can choose the wrong order."], "caution": "The crystal's structure or ground state is in some doubt; see the notes after the results.", "values": {"is_altermagnet": false, "largest_spin_moment_within_a_sphere_μB": 2.98, "best_other_order_less_best_altermagnet_meV_per_magnetic_atom": -72}, "structure": {"cell": {"a": 5.028, "c": 8.046}, "sites": [["Nb", "4f", "1/3", "2/3", 0.069], ["Mn", "2a", 0, 0, 0], ["Mn", "6h", 0.8282, 0.6564, 0.25]], "relaxed_in": "r²SCAN", "starting_structure": "a calculated one from the Materials Project"}, "ground_state": {"method": "r²SCAN", "program": "dft", "energy_above_hull_meV_per_atom": 0, "magnetic_order": "antiferromagnetic"}, "notes_on_the_results": {"notes": ["In the calculated order, spins are opposed in 2/3 of the Mn2–Mn2 pairs at 2.44 Å and in all of the Mn1–Mn2 pairs at 2.51 Å. An element's sites are numbered as they come in the structure. The real crystal's pattern can be another.", "It isn't an altermagnet, since a translation takes one spin's atoms to the other's, which makes the two spins' bands the same at every k-point. Of the orders that were searched, the best altermagnet lies 72 meV per Mn higher. That compares the best order of each sort on the structure and k-points of the search's rougher runs, and so leaves out what each gains by relaxing.", "The remaining notes are on the crystal's structure and ground state.", "In its magnetic order, a distortion strains the crystal by up to 1.3% and shifts atoms by up to 0.08 Å, which is averaged out in the structure that is given."]}}